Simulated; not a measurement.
{"formula": "HgCd2S3", "space_group": "Cmc2_1", "property": "self-trapping of a carrier as a small polaron", "of": {"carrier": "hole"}, "method": {"name": "r²SCAN+rVV10 supercell at one k-point, searched from several distortions in PBEsol, with the carrier's self-interaction avoided by taking its energy from an orbital of the distorted, neutral cell and its forces from a run with a twentieth of it", "program": "VASP 6.6.1, with our DFT code for the permittivities", "known_error": "In 34 cases in oxides and halides, of which only three were free holes, it agreed with measurement on whether a carrier traps itself."}, "notes": ["A starting distortion around a single atom was calculated for S, and for no other element.", "The values leave out spin–orbit coupling.", "The remaining notes are on the crystal's structure and ground state.", "Without spin–orbit coupling, a narrow gap in r²SCAN+rVV10 of a compound of Sb, Te, Hg or Tl can be too wide as well as too narrow."], "values": {"trapping_energy_eV": 0.0}, "structure": {"cell": {"a": 12.447, "b": 7.189, "c": 6.767}, "sites": [["Hg", "4a", 0, 0.1678, 0], ["Cd", "8b", 0.1669, 0.3331, 0.4997], ["S", "4a", 0, 0.1683, 0.6216], ["S", "8b", 0.1679, 0.3351, 0.125]], "relaxed_in": "r²SCAN+rVV10", "starting_structure": "a calculated one from the Alexandria database"}, "ground_state": {"method": "r²SCAN+rVV10", "program": "our DFT code", "energy_above_hull_meV_per_atom": 17, "magnetic_order": "none"}, "notes_on_the_results": {"notes": ["The supercell has 48 atoms, and its images lie 9.9 Å apart. In that cell, at one mean-value k-point, away from Γ, VASP relaxed two starting distortions with PBEsol, in which none bound the hole, and then the likeliest of them with r²SCAN+rVV10. In r²SCAN+rVV10, at that k-point, the undistorted cell's highest filled orbital is 74% on S, 14% on Hg and 13% on Cd, counting only what lies within spheres about the atoms.", "No self-trapped hole was found. From the likeliest starting structure it spread too far to count as localised in both functionals, even when the forces that it exerts on the atoms were artificially increased. So the trapping energy is given as 0. A large polaron, wider than the cell, isn't ruled out."]}, "run_times": {"this_property": ["Our DFT code, r²SCAN single point, 2 runs (12 atoms): 9 s (36 k-points) and 24 s (128 k-points) on 4 vCPUs (AMD EPYC).", "Our DFT code, r²SCAN single point with band energies, 2 runs (12 atoms, 36 k-points): 11 s (bands at 4 k-points) and 29 s (bands at 55 k-points) on 4 vCPUs (AMD EPYC).", "Our DFT code, r²SCAN DFPT Γ-point phonons, permittivity and Born charges with their ground state (12 atoms, 96 k-points, 336-point k-mesh for the density and further k-points of its own for the field's response): 4.8 min on 16 vCPUs (Intel Xeon).", "pydefect, finite-size charge corrections: 2 s on 4 vCPUs (Intel Xeon)."]}}